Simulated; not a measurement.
{"formula": "Cu3Mg(OH)6Cl2", "space_group": "P-3m1", "property": "relaxed structure and formation energy", "method": {"name": "r²SCAN+rVV10", "program": "dft", "known_error": "On layered crystals in our tests, it missed measured formation enthalpies by 0.08 eV per atom and volumes by 1.9% on average. Its competing phases and elements may have used any of our builds. Put on one zero, their energies agreed within 0.13 meV per atom in nine of ten, but about one magnetic run in fifty ended in another state."}, "notes": ["The hull is built from a list of measured and predicted phases of these elements, in the same method. Most of those were relaxed by a learned potential and then loosely by DFT, which in a few left the potential's cell as it was.", "In our tests the cohesive energies of 22 transition metals missed by 0.4 eV per atom on average, and a compound carries its elements' errors in proportion.", "The formation energy leaves out zero-point energy, which matters with so much hydrogen.", "Our list of phases has no other structure of this formula, so none was compared.", "Without a U, the gap in r²SCAN+rVV10 of a compound with moments on an open d shell can be several times too narrow.", "r²SCAN+rVV10 can choose the wrong magnetic order, or give one to a crystal that really has none."], "caution": "Some of these results are doubtful; see the notes after them.", "values": {"formation_energy_eV_per_atom": -1.234, "energy_above_hull_meV_per_atom": 0, "cohesive_energy_eV_per_atom": 3.9, "band_gap_eV": 1.3, "gap_is_direct": false, "least_direct_gap_eV": 1.54, "density_g_per_cm3": 3.39, "volume_Å3_per_atom": 10.56, "magnetic_order": "ferromagnetic", "kind_of_order_is_decided_in_this_method": false, "net_moment_μB_per_formula_unit": 3.0, "dimensions_of_bonding": 2, "is_polar": false, "nearest_neighbours_Å": {"O–H": 0.97, "Cu–O": 1.97, "Mg–O": 2.09, "H–Cl": 2.26}, "neighbours": {"Cu": "4 O at 1.97 Å and 2 Cl at 2.78 Å [CuO₄Cl₂ octahedron, uneven bonds, angles 83 to 97°]", "Mg": "6 O at 2.09 Å [MgO₆ octahedron, angles 77 to 103°]", "O": "1 H at 0.97 Å, 2 Cu at 1.97 Å and 1 Mg at 2.09 Å", "H": "1 O at 0.97 Å, facing 1 Cl at 2.26 Å (O–H···Cl 156°)", "Cl": "3 H at 2.26 Å (bonded to other atoms) and 3 Cu at 2.78 Å"}, "shortest_distances_of_other_pairs_Å": {"Cu–Cu": 3.1, "Cu–Mg": 3.1}, "lowest_mixture_of_other_formulas": [{"formula": "MgCl2·4H2O", "space_group": "Pbcn", "share_of_atoms": 0.5, "formation_energy_eV_per_atom": -1.354, "structure_is_from": "the Materials Project"}, {"formula": "CuO", "space_group": "C2/c", "share_of_atoms": 0.267, "formation_energy_eV_per_atom": -0.803, "structure_is_from": "the Materials Project"}, {"formula": "Cu(OH)Cl", "space_group": "P2_1/c", "share_of_atoms": 0.133, "formation_energy_eV_per_atom": -0.92, "structure_is_from": "the Materials Project"}, {"formula": "Mg2(OH)3Cl", "space_group": "Pnma", "share_of_atoms": 0.1, "formation_energy_eV_per_atom": -2.004, "structure_is_by_analogy": true}], "energy_above_that_mixture_meV_per_atom": -20}, "measured": ["Measured at 293 K: a = 6.273 Å and c = 5.747 Å (Malcherek and Schlüter, Acta Crystallographica B, 2007; COD 2102738). The relaxed volume is 3.0% smaller. In the measured cell, the relaxed fractional coordinates put every atom but H within 0.05 Å of its measured place, and every H within 0.23 Å. A measured place of H is often rough, above all where it was found with X-rays, which hardly see H and put it too near the atom that it is bonded to.", "The measured magnetic order is ferromagnetic, at low temperature (quoted by Malcherek et al., Acta Crystallographica Section B, 2018).", "The measured Curie temperature is 4.2 K (quoted by Malcherek et al., Acta Crystallographica Section B, 2018).", "A real order can be non-collinear, or repeat over a longer distance than any of the few arrangements that are calculated.", "Measured: volume 10.88 Å³/atom (293 K, diffraction)."], "structure": {"cell": {"a": 6.196, "c": 5.717}, "sites": [["Cu", "3e", 0.5, 0, 0], ["Mg", "1a", 0, 0, 0], ["O", "6i", 0.1753, 0.8247, 0.1586], ["H", "6i", 0.2, 0.8, 0.3226], ["Cl", "2d", "1/3", "2/3", 0.628]], "relaxed_in": "r²SCAN+rVV10", "before_relaxation": {"source": "a measured one from the Crystallography Open Database", "space_group": "P-3m1", "cell": {"a": 6.273, "c": 5.747}, "sites": [["Cu", "3e", 0.5, 0, 0], ["Mg", "1a", 0, 0, 0], ["O", "6i", 0.1759, 0.8241, 0.1558], ["H", "6i", 0.203, 0.797, 0.283], ["Cl", "2d", "1/3", "2/3", 0.6364]]}}, "notes_on_the_results": {"notes": ["DFT reaches this structure both by itself and after a learned potential has taken the relaxation's first steps. No distortion of lower symmetry was looked for, except any that an order of spins or orbitals brings, so the crystal may be unstable against one.", "Through its 4 O and 2 Cl, Cu shares edges with 4 Cu and 2 Mg. Through its 6 O, Mg shares edges with 6 Cu.", "The strongest bonds, judged by their lengths, form layers, and the shortest contact between those is H–Cl at 2.26 Å. Between atoms other than H it is O–Cl at 3.17 Å.", "The formation energy is relative to fcc Cu, hcp Mg, O₂ molecules, H₂ molecules and Cl₂ molecules.", "The relaxed crystal is itself among the listed phases, and the Materials Project or the COD lists a sample in its space group.", "The magnetic order is undecided, since the lowest states are too close to rank with confidence.", "The band gap runs from the top of the valence bands at Γ in the majority spin to the bottom of the conduction bands at M in the other. The least direct gap within one spin lies at M."]}, "run_times": {"relaxation_and_ground_state": ["r²SCAN+rVV10 single point, 4 runs (18 atoms, 4×4×4 k-mesh): from 6 s (light settings) to 11 s (spin-polarised) on 4 vCPUs, summing to 34 s.", "r²SCAN+rVV10 single point, 6 runs (spin-polarised, light settings): from 5 s to 10 s (both of those: 36 atoms, 32 k-points) on 16 vCPUs (AMD EPYC), summing to 46 s.", "r²SCAN+rVV10 relaxation, 5 runs (spin-polarised): from 7 s (18 atoms, 48 k-points, 7 steps) to 17 s (36 atoms, 144 k-points, 2 steps) on 16 vCPUs (AMD EPYC), summing to 55 s.", "r²SCAN+rVV10 single point with band energies, 2 runs (18 atoms, 288 k-points, spin-polarised): 11 s (bands at 9 k-points) and 14 s (bands at 58 k-points) on 16 vCPUs (AMD EPYC).", "Together these used 36 vCPU-minutes."]}}